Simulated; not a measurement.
{"formula": "Ni2Pt3Ge", "space_group": "Cmmm", "property": "altermagnetism and spin splitting", "method": {"name": "r²SCAN", "program": "dft", "known_error": "Its classing of a given order agreed with a second analysis for all 137 antiferromagnets in our tests, so it is as sure as the calculated order and structure."}, "notes": ["The values leave out spin–orbit coupling.", "The remaining notes are on the crystal's structure and ground state.", "r²SCAN can give a metal moments that are too large, or that the real one lacks, and can choose the wrong order."], "values": {"is_altermagnet": false, "largest_spin_moment_within_a_sphere_μB": 1.06}, "structure": {"cell": {"a": 3.867, "b": 11.915, "c": 7.152}, "sites": [["Ni", "2a", 0, 0, 0], ["Ni", "2d", 0, 0, 0.5], ["Ni", "4i", 0, 0.326, 0], ["Pt", "4l", 0, 0.5, 0.2306], ["Pt", "8n", 0, 0.1677, 0.255], ["Ge", "4j", 0, 0.3572, 0.5]], "relaxed_in": "r²SCAN", "starting_structure": "a calculated one from the Alexandria database"}, "ground_state": {"method": "r²SCAN", "program": "dft", "energy_above_hull_meV_per_atom": 85, "magnetic_order": "antiferromagnetic"}, "notes_on_the_results": {"notes": ["In the calculated order, spins are parallel out to 6.26 Å, and opposed in all of the Ni1–Ni1 pairs at 7.15 Å and in all of the Ni3–Ni3 pairs at 7.15 Å. An element's sites are numbered as they come in the structure. The real crystal's pattern can be another.", "It isn't an altermagnet, since a translation takes one spin's atoms to the other's, which makes the two spins' bands the same at every k-point. None of the orders that were searched is one."]}}